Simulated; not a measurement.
{"formula": "Na3LaNp2Se6", "space_group": "C2/m", "property": "relaxed structure and formation energy", "method": {"name": "r²SCAN+rVV10", "program": "dft", "known_error": "On compounds of Pa to Cm in our tests, with or without rVV10, it missed over 50 measured formation enthalpies by 0.07 to 0.08 eV per atom and 147 volumes by 2.2% on average."}, "notes": ["A learned potential took the relaxation's first steps, and DFT finished it. No distortion of lower symmetry was looked for, except any that an order of spins or orbitals brings, so the crystal may be unstable against one.", "The values with spin–orbit coupling rest on a further run, with no atom moved and the spins started along c. All the others leave it out. With Pa to Cm we haven't tested the coupling's effect on the formation energy against measurement, and it can differ much between functionals and between programs.", "The hull is built from a list of measured and predicted phases of these elements, in the same method. Most of those were relaxed by a learned potential and then loosely by DFT, which in a few left the potential's cell as it was.", "In our tests the cohesive energies of Th to Cm missed by up to 1 eV per atom.", "A label such as Na1 counts that element's sites, in the structure's order.", "The formation energy is relative to bcc Na, double hcp La, α-Np and trigonal Se.", "Our list of phases has no other structure of this formula, so none was compared.", "A partly filled 5f shell has several states in r²SCAN, and a calculation can end in one that is up to 0.1 eV per atom above the lowest, with another gap and another ranking of the magnetic orders.", "The moments on neptunium are the spins alone, without the orbital moment, which opposes the spin and is usually as large or larger. The real moments on neptunium, and their order, may be quite different, or they may vanish.", "Neptunium has no stable isotope, so this crystal is radioactive.", "With spin–orbit coupling a gap in r²SCAN+rVV10 is usually too narrow, so it needn't be nearer the real one than the gap without.", "r²SCAN+rVV10 can choose the wrong magnetic order, or give one to a crystal that really has none."], "caution": "Some of these results are doubtful; see the notes after them.", "values": {"formation_energy_eV_per_atom": -1.827, "energy_above_hull_meV_per_atom": 0, "cohesive_energy_eV_per_atom": 4.63, "band_gap_eV": 0.77, "gap_is_direct": false, "least_direct_gap_eV": 1.09, "density_g_per_cm3": 5.91, "volume_Å3_per_atom": 27.07, "magnetic_order": "ferromagnetic", "kind_of_order_is_decided_in_this_method": false, "net_moment_μB_per_formula_unit": 8.0, "formation_energy_with_spin_orbit_eV_per_atom": -1.792, "band_gap_with_spin_orbit_eV": 0.54, "dimensions_of_bonding": 3, "is_polar": false, "nearest_neighbours_Å": {"Np–Se": 2.94, "La–Se": 3.0, "Na–Se": 3.01}, "neighbours": {"Na1": "6 Se (2 at 3.01 and 4 at 3.06 Å) [NaSe₆ octahedron]", "Na2": "6 Se (2 at 3.02, 2 at 3.05 and 2 at 3.06 Å) [NaSe₆ octahedron]", "La": "6 Se at 3.00 Å [LaSe₆ octahedron, angles 87 to 93°]", "Np": "6 Se (2 at 2.94 and 4 at 2.95 Å) [NpSe₆ octahedron]", "Se1": "2 Np at 2.95 Å, 1 La at 3.00 Å and 3 Na (1 at 3.01 and 2 at 3.05 Å)", "Se2": "2 Np at 2.94 and 2.95 Å, 1 La at 3.00 Å and 3 Na (1 at 3.02 and 2 at 3.06 Å)"}, "lowest_mixture_of_other_formulas": [{"formula": "NaNpSe2", "space_group": "R-3m", "share_of_atoms": 0.667, "formation_energy_eV_per_atom": -1.734, "structure_is_from": "OQMD"}, {"formula": "NaLaSe2", "space_group": "R-3m", "share_of_atoms": 0.333, "formation_energy_eV_per_atom": -2.013, "structure_is_from": "the Materials Project"}], "energy_above_that_mixture_meV_per_atom": 0}, "structure": {"cell": {"a": 7.411, "b": 12.836, "c": 7.264, "beta": 109.89}, "sites": [["Na", "2a", 0, 0, 0], ["Na", "4g", 0, 0.334, 0], ["La", "2d", 0, 0.5, 0.5], ["Np", "4h", 0, 0.1667, 0.5], ["Se", "4i", 0.2413, 0, 0.7401], ["Se", "8j", 0.2492, 0.3306, 0.7392]], "relaxed_in": "r²SCAN+rVV10", "before_relaxation": {"source": "a calculated one from the Alexandria database", "space_group": "C2/m", "cell": {"a": 7.379, "b": 12.781, "c": 7.398, "beta": 109.47}, "sites": [["Na", "2a", 0, 0, 0], ["Na", "4g", 0, 0.3345, 0], ["La", "2d", 0, 0.5, 0.5], ["Np", "4h", 0, 0.1668, 0.5], ["Se", "4i", 0.235, 0, 0.7347], ["Se", "8j", 0.2497, 0.3283, 0.7333]]}}, "notes_on_the_results": {"notes": ["Through its 6 Se, each Na shares edges with 6 Na, 2 La and 4 Np, and corners with 2 La and 4 Np. Through its 6 Se, La shares edges with 6 Na and 6 Np, and corners with 6 Na. Through its 6 Se, Np shares edges with 6 Na, 3 La and 3 Np, and corners with 6 Na.", "The magnetic order is undecided, since the lowest states are too close to rank with confidence.", "The gap depends on the order: in r²SCAN+rVV10 and on the same k-points, another state, with opposed spins and no net moment, has a gap that is 0.33 eV wider.", "The band gap is indirect, from Γ to the zone-boundary point k = (0, 1, 0). Both edges of the gap belong to the majority spin. The least direct gap within one spin lies at the zone-boundary point k = (0, 1, 0). r²SCAN puts the filled 5f levels of neptunium too high and the empty ones too low, so the real gap may be much wider than r²SCAN's. Here k is in the reciprocal axes of the conventional cell."]}, "run_times": {"relaxation_and_ground_state": ["The learned potential PET-OMat, first guess at the structure, which DFT may not use (12 atoms): 10 s on 4 vCPUs (AMD EPYC).", "r²SCAN+rVV10 single point, 5 runs (12 atoms, spin-polarised): from 35 s (40 k-points, light settings) to 1.7 min (3×3×3 k-mesh) on 4 vCPUs, summing to 6.4 min.", "r²SCAN+rVV10 single point, 15 runs (spin-polarised): from 23 s (24 atoms, 20 k-points, light settings) to 9.3 min (24 atoms, 72 k-points) on 16 vCPUs (Intel Xeon), summing to 25 min.", "r²SCAN+rVV10 relaxation (12 atoms, 4×4×4 k-mesh, spin-polarised, 6 steps): 2.9 min on 16 vCPUs (Intel Xeon).", "r²SCAN+rVV10 single point with band energies, 3 runs (12 atoms, spin-polarised): from 30 s (36 k-points, bands at 15 k-points) to 1.9 min (144 k-points, bands at 130 k-points) on 16 vCPUs (Intel Xeon), summing to 3.2 min.", "r²SCAN+rVV10+SOC single point with band energies, 2 runs (12 atoms, 36 k-points): 6.0 min (with a search for the band edges over many further k-points) and 6.6 min (bands at 15 k-points) on 16 vCPUs.", "Together these used 12 vCPU-hours."]}}